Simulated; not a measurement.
{"formula": "Fe3O2(BO3)", "space_group": "P2/m", "property": "Bader charges", "method": {"name": "r²SCAN+U (U = 2.5 eV on Fe), with Bader's analysis of the density", "program": "our DFT code", "known_error": "In our tests on over 100 crystals, our DFT code's and VASP's mean charges of an element differed by 0.01 e in the median, and by about 0.3 e at most, in perchlorates, where our DFT code's match a calculation with all the electrons."}, "notes": ["Sites are numbered by element in the order of the structure's list, and are given only where an element's atoms differ by 0.05 e or more.", "A Bader charge is not an oxidation state: in a salt it's usually smaller, and in an alloy it also counts how the atoms share the space.", "Our own script averages the atoms' charges, and gives any maximum of the density on a bond between two like atoms of a non-metal or metalloid to those atoms.", "The remaining notes are on the crystal's structure and ground state.", "In our tests on oxides, the gap in r²SCAN with a U missed measured ones by 0.5 eV on average, and was about as often too wide as too narrow.", "r²SCAN+U can choose the wrong magnetic order, or give one to a crystal that really has none."], "caution": "The crystal's structure or ground state is in some doubt; see the notes after the results.", "structure": {"cell": {"a": 5.499, "b": 3.083, "c": 10.66, "beta": 93.3}, "sites": [["Fe", "1a", 0, 0, 0], ["Fe", "1c", 0, 0, 0.5], ["Fe", "1d", 0.5, 0, 0], ["Fe", "1h", 0.5, 0.5, 0.5], ["Fe", "2n", 0.2214, 0.5, 0.772], ["B", "2m", 0.2829, 0, 0.2573], ["O", "2m", 0.0591, 0, 0.1923], ["O", "2m", 0.2944, 0, 0.3872], ["O", "2m", 0.505, 0, 0.8048], ["O", "2n", 0.1807, 0.5, 0.5883], ["O", "2n", 0.2368, 0.5, 0.9687]], "relaxed_in": "r²SCAN+U (U = 2.5 eV on Fe)", "starting_structure": "a calculated one from the Materials Project"}, "values": {"mean_charges_e": {"Fe": 1.63, "B": 2.41, "O": -1.46}, "charges_of_unlike_sites_e": {"Fe1": 1.84, "Fe2": 1.95, "Fe3": 1.55, "Fe4": 1.48, "Fe5": 1.48, "O1": -1.53, "O2": -1.53, "O3": -1.55, "O4": -1.34, "O5": -1.35}, "mean_basin_volumes_Å3": {"Fe": 8.8, "B": 1.6, "O": 12.4}}, "ground_state": {"method": "r²SCAN+U", "program": "our DFT code", "energy_above_hull_meV_per_atom": 0, "magnetic_order": "antiferromagnetic", "kind_of_order_is_decided_in_this_method": false}, "notes_on_the_results": {"notes": ["The remaining notes are on the crystal's structure and ground state.", "The lowest calculated mixture of competing phases rests on the fitted energy of Fe, with which that metal's compounds are usually off by 0.1 eV for each of its atoms, and seldom by over 0.3. Alloys and other metal-rich compounds of Fe are left out in r²SCAN+U, and one of them might lower the mixture.", "The magnetic order is undecided, since the lowest states are too close to rank with confidence.", "In its magnetic order, a distortion shifts atoms by up to 0.03 Å, which is averaged out in the structure that is given."]}, "run_times": {"this_property": ["Our DFT code, r²SCAN+U single point with Bader charges (36 atoms, 108 k-points, spin-polarised): 2.2 min on 16 vCPUs (AMD EPYC)."]}}